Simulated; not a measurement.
{"formula": "TiVMoPt", "space_group": "F-43m", "property": "orbital make-up of the electronic states", "method": {"name": "r²SCAN, with Löwdin's projections of the states", "program": "our DFT code", "known_error": "In our tests on 61 crystals, our DFT code and VASP agreed within 0.05 eV on a centre and 1 point on a share nine times in ten, but another choice of orbitals often changes a share by 10 to 60% of itself, and typically moves a centre by 0.1 eV, or by 0.3 for an early metal's d and 0.7 for a metal's p."}, "notes": ["Our DFT code projects the states on free atoms' orbitals, made orthogonal by Löwdin's method, and our own script averages over energy, so counts and shares are approximate.", "A shell's centre is the mean energy of the middle 80% of its filled states, over all its element's atoms, and its marks are the means around their 10% and 90% points. Its count includes its share of the bonds, so a formally empty shell has one too.", "Energies are from the Fermi level, and states are counted down to −12 eV, or −17 for Ti 3d, V 3d and Mo 4d. A shell may have gaps between its marks, so its centre is a mean and needn't be a level. Weight in a distant band can pull a mark far out, and the centre too.", "Densities of states are of both spins, and are converged to about 5%, except beside narrow peaks and in dips. Those at the Fermi level are averaged over about 0.1 eV, so beside a steep edge they take in its tail.", "The rest of the states lies in shells that aren't named, such as most elements' outer s, or in no orbital, as between the atoms. Most metals' empty p shells aren't projected on, so their neighbours' counts and shares take in part of that weight.", "These states are calculated without spin–orbit coupling, which would split Pt 5d.", "The remaining notes are on the crystal's structure and ground state.", "r²SCAN can give a metal moments that are too large, or that the real one lacks, and can choose the wrong order."], "values": {"filled_shells": {"Ti 3d": {"electrons_per_atom": 2.8, "centre_eV": -2.53, "lower_mark_eV": -5.3, "upper_mark_eV": -0.7}, "V 3d": {"electrons_per_atom": 3.8, "centre_eV": -2.13, "lower_mark_eV": -5.0, "upper_mark_eV": -0.3}, "Mo 4d": {"electrons_per_atom": 5.6, "centre_eV": -2.23, "lower_mark_eV": -5.1, "upper_mark_eV": -1.1}, "Pt 5d": {"electrons_per_atom": 8.8, "centre_eV": -4.72, "lower_mark_eV": -5.5, "upper_mark_eV": -2.6}}, "states_at_the_fermi_level_per_eV_per_atom": 1.16, "mean_states_per_eV_per_atom_in_ranges_from_the_fermi_level": {"−1.5 to 0 eV": 0.78, "−0.3 to 0 eV": 0.72, "0 to 0.3 eV": 1.02, "0 to 1.5 eV": 1.15}, "shares_at_the_fermi_level_percent": {"V 3d": 52, "Ti 3d": 17, "Pt 5d": 14, "Mo 4d": 7, "the rest": 10}, "states_at_the_fermi_level_per_eV_per_atom_of_its_element": {"Ti 3d": 0.8, "V 3d": 2.42, "Mo 4d": 0.33, "Pt 5d": 0.64}}, "structure": {"cell": {"a": 6.194}, "sites": [["Ti", "4a", 0, 0, 0], ["V", "4b", 0.5, 0.5, 0.5], ["Mo", "4c", 0.25, 0.25, 0.25], ["Pt", "4d", 0.75, 0.75, 0.75]], "relaxed_in": "r²SCAN", "starting_structure": "a calculated one from the Alexandria database"}, "ground_state": {"method": "r²SCAN", "program": "our DFT code", "energy_above_hull_meV_per_atom": 91, "magnetic_order": "ferromagnetic"}, "notes_on_the_results": {"notes": ["Within 1.5 eV of the Fermi level the density of states, per eV and atom and averaged over about 0.1 eV, is highest (1.57) at the lower end of that range. Within 1.5 eV of the Fermi level it is lowest (0.27) at −0.60 eV."]}, "run_times": {"this_property": ["Our DFT code, r²SCAN single point with density of states (4 atoms, 10×10×10 k-mesh, 18×18×18 k-mesh for the density of states, spin-polarised): 56 s on 4 vCPUs (Intel Xeon)."]}}